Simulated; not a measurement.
{"formula": "NaCa2ScCl8", "space_group": "P2/m", "property": "relaxed structure and formation energy", "method": {"name": "r²SCAN+rVV10", "program": "dft"}, "notes": ["The hull is built from a list of measured and predicted phases of these elements, in the same method. Most of those were relaxed by a learned potential and then loosely by DFT, which in a few left the potential's cell as it was.", "In our tests the cohesive energies of 22 transition metals missed by 0.4 eV per atom on average, and a compound carries its elements' errors in proportion.", "A label such as Cl1 counts that element's sites, in the structure's order.", "The formation energy is relative to bcc Na, fcc Ca, hcp Sc (ferromagnetic in r²SCAN+rVV10, unlike the real metal; the moments lower that metal by about 40 meV per Sc atom) and Cl₂ molecules.", "Our list of phases has no other structure of this formula, so none was compared.", "The gap of a halide in r²SCAN+rVV10 is typically 25 to 35% too narrow, by our tests."], "structure": {"cell": {"a": 6.021, "b": 8.112, "c": 6.348, "beta": 90.28}, "sites": [["Na", "1a", 0, 0, 0], ["Ca", "2l", 0.5, 0.2466, 0.5], ["Sc", "1b", 0, 0.5, 0], ["Cl", "2m", 0.2624, 0, 0.3385], ["Cl", "2n", 0.2475, 0.5, 0.3257], ["Cl", "4o", 0.2302, 0.2781, 0.8454]], "relaxed_in": "r²SCAN+rVV10", "before_relaxation": {"source": "a calculated one from the Alexandria database", "space_group": "P2/m", "cell": {"a": 6.283, "b": 8.287, "c": 6.37, "beta": 90.26}, "sites": [["Na", "1a", 0, 0, 0], ["Ca", "2l", 0.5, 0.246, 0.5], ["Sc", "1b", 0, 0.5, 0], ["Cl", "2m", 0.2939, 0, 0.315], ["Cl", "2n", 0.2775, 0.5, 0.2981], ["Cl", "4o", 0.201, 0.2814, 0.819]]}}, "values": {"formation_energy_eV_per_atom": -2.577, "energy_above_hull_meV_per_atom": 23, "cohesive_energy_eV_per_atom": 4.27, "band_gap_eV": 4.19, "gap_is_direct": false, "least_direct_gap_eV": 4.24, "density_g_per_cm3": 2.31, "volume_Å3_per_atom": 25.84, "magnetic_order": "none", "dimensions_of_bonding": 3, "is_polar": false, "nearest_neighbours_Å": {"Sc–Cl": 2.48, "Ca–Cl": 2.66, "Na–Cl": 2.66}, "neighbours": {"Na": "6 Cl (2 at 2.66 and 4 at 2.83 Å) [NaCl₆ octahedron, angles 74 to 106°]", "Ca": "6 Cl (2 at 2.66, 2 at 2.75 and 2 at 2.78 Å) [CaCl₆ octahedron, angles 83 to 96°]", "Sc": "6 Cl (4 at 2.48 and 2 at 2.54 Å) [ScCl₆ octahedron, angles 87 to 93°]", "Cl1": "1 Na at 2.66 Å and 2 Ca at 2.66 Å", "Cl2": "1 Sc at 2.54 Å and 2 Ca at 2.78 Å", "Cl3": "1 Sc at 2.48 Å, 1 Ca at 2.75 Å and 1 Na at 2.83 Å"}, "lowest_mixture_of_other_formulas": [{"formula": "CaCl2", "space_group": "Pbca", "share_of_atoms": 0.5, "formation_energy_eV_per_atom": -2.808, "structure_is_by_analogy": true}, {"formula": "Na3ScCl6", "space_group": "P2_1/c", "share_of_atoms": 0.278, "formation_energy_eV_per_atom": -2.299, "structure_is_from": "the Materials Project"}, {"formula": "ScCl3", "space_group": "R-3", "share_of_atoms": 0.222, "formation_energy_eV_per_atom": -2.51, "structure_is_from": "the Materials Project"}], "energy_above_that_mixture_meV_per_atom": 23}, "notes_on_the_results": {"notes": ["DFT reaches this structure both by itself and after a learned potential has taken the relaxation's first steps. No distortion of lower symmetry was looked for, except any that an order of spins or orbitals brings, so the crystal may be unstable against one.", "Through its 6 Cl, Na shares edges with 2 Sc, and corners with 8 Ca. Through its 6 Cl, Ca shares edges with 2 Ca, and corners with 4 Na and 4 Sc. Through its 6 Cl, Sc shares edges with 2 Na, and corners with 8 Ca.", "The CaCl₂ in the mixture lies 10 meV per atom below a measured form, which is in space group Pnnm (COD 1011280).", "No moments survive from a start with parallel spins.", "The band gap is indirect, from the zone-boundary point k = (0.5, 0, 0) to the zone-boundary point k = (0.5, 0.5, −0.5). The least direct gap lies at the zone-boundary point k = (0.5, 0, 0). Here k is in the reciprocal axes of the conventional cell."], "on_the_method": {"known_error": "On compounds with a large volume per atom in our tests, it missed measured formation enthalpies by 0.06 eV per atom and volumes by 1.7% on average. Its competing phases and elements may have used any of our builds. Put on one zero, their energies agreed within 0.13 meV per atom in nine of ten, but about one magnetic run in fifty ended in another state."}}, "run_times": {"relaxation_and_ground_state": ["The learned potential PET-MAD, first guess at the structure, which DFT may not use (12 atoms): 19 s on 4 vCPUs (AMD EPYC).", "r²SCAN+rVV10 single point, 2 runs (12 atoms, 36 k-points, spin-polarised): 12 s each on 4 vCPUs (Intel Xeon).", "r²SCAN+rVV10 single point (12 atoms, 120 k-points): 7 s on 16 vCPUs (Intel Xeon).", "r²SCAN+rVV10 relaxation, 2 runs (12 atoms, 5 steps): 7 s (36 k-points) and 9 s (24 k-points) on 16 vCPUs.", "r²SCAN+rVV10 single point with band energies, 2 runs (12 atoms, 36 k-points): 12 s (bands at 100 k-points) and 19 s (bands at 55 k-points) on 16 vCPUs (Intel Xeon).", "r²SCAN+rVV10 single point with band energies (12 atoms, 36 k-points, bands at 15 k-points): 11 s on 4 vCPUs (Intel Xeon).", "Together these used 18 vCPU-minutes."]}}